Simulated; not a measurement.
{"formula": "AcNpN2I", "space_group": "P2_1/m", "property": "band gap", "method": {"name": "HSE06, without phonons or spin–orbit coupling", "program": "dft", "known_error": "We have no test on such magnets, and in our tests on four magnetic dioxides of actinides HSE06 missed the measured gap by 0.3 eV on average."}, "notes": ["Whether the gap is direct is judged in the zone of the magnetic cell, which is twice as large as the crystal's primitive cell and folds its bands.", "Spin–orbit coupling, which is left out, splits a partly filled f shell, and may change this gap markedly.", "The remaining notes are on the crystal's structure and ground state.", "A partly filled 5f shell has several states in r²SCAN, and a calculation can end in one that is up to 0.1 eV per atom above the lowest, with another gap and another ranking of the magnetic orders.", "The ground state's moments on neptunium are the spins alone, without the orbital moments that spin–orbit coupling brings. The real moments on neptunium, and their order, may be quite different, or they may vanish.", "r²SCAN puts the filled 5f levels of neptunium too high and the empty ones too low, so the real gap may be much wider than r²SCAN's, as it was by 1.5 to 2 eV in our tests of three dioxides.", "r²SCAN+rVV10 can choose the wrong magnetic order, or give one to a crystal that really has none."], "caution": "Some of these results are doubtful; see the notes after them.", "structure": {"cell": {"a": 7.577, "b": 4.225, "c": 8.218, "beta": 106.36}, "sites": [["Ac", "2e", 0.1735, 0.25, 0.4237], ["Np", "2e", 0.1291, 0.25, 0.9072], ["N", "2e", 0.9906, 0.25, 0.1076], ["N", "2e", 0.9993, 0.25, 0.642], ["I", "2e", 0.5444, 0.25, 0.2341]], "relaxed_in": "r²SCAN+rVV10", "starting_structure": "a calculated one from the Alexandria database"}, "values": {"band_gap_eV": 2.26, "gap_type": "indirect", "least_direct_gap_eV": 2.29, "band_gap_with_spin_orbit_eV": null}, "ground_state": {"method": "r²SCAN+rVV10", "program": "dft", "energy_above_hull_meV_per_atom": 3, "band_gap_eV": 0.45, "band_gap_with_spin_orbit_eV": 0.35, "magnetic_order": "antiferromagnetic"}, "notes_on_the_results": {"notes": ["HSE06's state is the lower of two that were found with the d or f orbitals filled differently, by 39 meV per atom.", "HSE06 with spin–orbit coupling isn't set up here for magnets. The change that the coupling makes in r²SCAN+rVV10 would leave a gap of 2.16 eV, but what it does to this partly filled shell there needn't hold in HSE06."]}, "run_times": {"this_property": ["HSE06 single point with band energies, 2 runs (20 atoms, 8 k-points, bands at 3 k-points, spin-polarised): 9.5 to 16 min each on 32 vCPUs (Intel Xeon).", "PBEsol+U single point, 2 runs (20 atoms, 6 k-points, spin-polarised): 80 s to 10 min each on 4 vCPUs (Intel Xeon).", "PBEsol+U search for the lowest filling of the orbitals (20 atoms, 6 k-points, spin-polarised, light settings): 11 min on 4 vCPUs (Intel Xeon).", "Together these used 15 vCPU-hours."]}}